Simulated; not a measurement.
{"formula": "C7H6ClNO3S", "space_group": "P2_1/c", "property": "electric field gradients and quadrupole couplings", "method": {"name": "r²SCAN+rVV10", "program": "dft", "known_error": "In our tests on 74 crystals, 83 quadrupole couplings of various elements lay typically 10% from the measured ones, and within 25% four times in five, though small ones can be far off."}, "notes": ["The gradients are for atoms at rest. Vzz is the tensor's principal value of largest size. A coupling is the size of eQVzz/h, for the isotope's tabulated quadrupole moment Q (Stone, IAEA, INDC(NDS)-0833, 2021). A site's number counts its element's sites in the structure's order.", "Our tests had no ²H, and no ¹⁴N in a molecule. Where water or a CH₃, NH₃ or NH₄ group turns, a measured coupling is an average, and can be far smaller."], "caution": "Some of these results are doubtful; see the notes after them.", "values": {"sites": {"C1": {"Vzz_1e21_V_per_m2": 3.97, "asymmetry": 0.93}, "C2": {"Vzz_1e21_V_per_m2": 3.27, "asymmetry": 0.34}, "C3": {"Vzz_1e21_V_per_m2": -2.16, "asymmetry": 0.73}, "C4": {"Vzz_1e21_V_per_m2": 3.8, "asymmetry": 0.09}, "C5": {"Vzz_1e21_V_per_m2": -2.68, "asymmetry": 0.83}, "C6": {"Vzz_1e21_V_per_m2": 3.36, "asymmetry": 0.1}, "C7": {"Vzz_1e21_V_per_m2": 3.35, "asymmetry": 0.35}, "H1": {"Vzz_1e21_V_per_m2": 2.57, "asymmetry": 0.05, "isotope": "2H", "quadrupole_coupling_size_MHz": 0.177, "highest_NQR_line_MHz": 0.135}, "H2": {"Vzz_1e21_V_per_m2": 2.65, "asymmetry": 0.06, "isotope": "2H", "quadrupole_coupling_size_MHz": 0.183, "highest_NQR_line_MHz": 0.14}, "H3": {"Vzz_1e21_V_per_m2": 2.77, "asymmetry": 0.04, "isotope": "2H", "quadrupole_coupling_size_MHz": 0.192, "highest_NQR_line_MHz": 0.146}, "H4": {"Vzz_1e21_V_per_m2": 2.81, "asymmetry": 0.04, "isotope": "2H", "quadrupole_coupling_size_MHz": 0.194, "highest_NQR_line_MHz": 0.148}, "H5": {"Vzz_1e21_V_per_m2": 2.84, "asymmetry": 0.06, "isotope": "2H", "quadrupole_coupling_size_MHz": 0.196, "highest_NQR_line_MHz": 0.15}, "H6": {"Vzz_1e21_V_per_m2": 2.8, "asymmetry": 0.04, "isotope": "2H", "quadrupole_coupling_size_MHz": 0.194, "highest_NQR_line_MHz": 0.147}, "O1": {"Vzz_1e21_V_per_m2": 15.1, "asymmetry": 0.31, "isotope": "17O", "quadrupole_coupling_size_MHz": 9.36, "highest_NQR_line_MHz": 2.75}, "O2": {"Vzz_1e21_V_per_m2": -21.3, "asymmetry": 0.73, "isotope": "17O", "quadrupole_coupling_size_MHz": 13.2, "highest_NQR_line_MHz": 3.65}, "O3": {"Vzz_1e21_V_per_m2": -22.0, "asymmetry": 0.69, "isotope": "17O", "quadrupole_coupling_size_MHz": 13.6, "highest_NQR_line_MHz": 3.79}, "N": {"Vzz_1e21_V_per_m2": -2.39, "asymmetry": 0.19, "isotope": "14N", "quadrupole_coupling_size_MHz": 1.18, "highest_NQR_line_MHz": 0.94}, "S": {"Vzz_1e21_V_per_m2": -18.1, "asymmetry": 0.21, "isotope": "33S", "quadrupole_coupling_size_MHz": 30.3, "highest_NQR_line_MHz": 15.3}, "Cl": {"Vzz_1e21_V_per_m2": 37.0, "asymmetry": 0.08, "Vzz_axis": "towards a neighbouring C", "isotope": "35Cl", "quadrupole_coupling_size_MHz": 73.1, "highest_NQR_line_MHz": 36.6}}}, "structure": {"cell": {"a": 12.009, "b": 5.458, "c": 14.33, "beta": 116.82}, "sites": [["C", "4e", 0.0503, 0.1176, 0.3738], ["C", "4e", 0.2657, 0.2608, 0.2817], ["C", "4e", 0.2696, 0.1583, 0.3717], ["C", "4e", 0.3273, 0.3514, 0.731], ["C", "4e", 0.3399, 0.5545, 0.9114], ["C", "4e", 0.3959, 0.5646, 0.771], ["C", "4e", 0.4033, 0.6662, 0.8622], ["H", "4e", 0.0156, 0.1165, 0.2891], ["H", "4e", 0.0766, 0.5641, 0.9079], ["H", "4e", 0.2136, 0.0712, 0.7516], ["H", "4e", 0.3206, 0.2282, 0.1595], ["H", "4e", 0.4422, 0.6518, 0.7302], ["H", "4e", 0.4561, 0.6687, 0.3958], ["O", "4e", 0.1427, 0.555, 0.368], ["O", "4e", 0.2894, 0.5706, 0.0478], ["O", "4e", 0.4158, 0.6543, 0.542], ["N", "4e", 0.3488, 0.6655, 0.0063], ["S", "4e", 0.1853, 0.1758, 0.9299], ["Cl", "4e", 0.0679, 0.7401, 0.098]], "relaxed_in": "r²SCAN+rVV10", "starting_structure": "a measured one from the Crystallography Open Database"}, "ground_state": {"method": "r²SCAN+rVV10", "program": "dft", "energy_above_hull_meV_per_atom": 473, "magnetic_order": "none"}, "notes_on_the_results": {"notes": ["Among the atoms of Cl, Vzz lies along 2 different directions.", "By Löwdin's projections, Cl's p orbital along the axis of Vzz holds 1.26 electrons, and the two across it 1.95 each on average. These counts move charge from anions to cations, so they compare only between sites with like neighbours, and to about 0.03 electron. In our tests such counts followed large changes of a gradient, but not always those of about 10%.", "Where the asymmetry is near 1, Vzz's sign and axis say little.", "The remaining notes are on the crystal's structure and ground state.", "In our tests on crystals of molecules, so narrow a gap in r²SCAN+rVV10 was typically 25 to 40% narrower than HSE06's, which may itself be too narrow."]}, "run_times": {"this_property": ["r²SCAN+rVV10 single point with electric field gradients (76 atoms, 48 k-points): 35 s on 16 vCPUs (Intel Xeon).", "r²SCAN+rVV10 single point (76 atoms, 48 k-points): 29 s on 16 vCPUs (AMD EPYC).", "Together these used 17 vCPU-minutes."]}}